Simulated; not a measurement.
{"formula": "K3AuSe2", "space_group": "R-3c", "property": "orbital make-up of the electronic states", "method": {"name": "r²SCAN+rVV10, with Löwdin's projections of the states", "program": "our DFT code", "known_error": "In our tests on 61 crystals, our DFT code and VASP agreed within 0.05 eV on a centre and 1 point on a share nine times in ten, but another choice of orbitals often changes a share by 10 to 60% of itself, and typically moves a centre by 0.1 eV, or by 0.3 for an early metal's d and 0.7 for a metal's p."}, "notes": ["Our DFT code projects the states on free atoms' orbitals, made orthogonal by Löwdin's method, and our own script averages over energy, so counts and shares are approximate.", "A shell's centre is the mean energy of the middle 80% of its filled states, over all its element's atoms, and its marks are the means around their 10% and 90% points. Its count includes its share of the bonds, so a formally empty shell has one too.", "Energies are from the valence-band top, and states are counted down to −12 eV, or −17 for K 3p and Se 4p. A shell may have gaps between its marks, so its centre is a mean and needn't be a level. Weight in a distant band can pull a mark far out, and the centre too.", "The shares of the highest filled and the lowest empty state are means over any states that are degenerate with them. Those within 0.3 eV can differ, since a flatter band nearby can outweigh that state.", "These states are calculated without spin–orbit coupling, which would split Au 5d and Se 4p.", "The remaining notes are on the crystal's structure and ground state.", "The gap in r²SCAN+rVV10 is typically 20 to 30% too narrow, by our tests.", "With spin–orbit coupling a gap in r²SCAN+rVV10 is usually too narrow, so it needn't be nearer the real one than the gap without."], "caution": "Some of these results are doubtful; see the notes after them.", "structure": {"cell": {"a": 8.836, "c": 18.083}, "sites": [["K", "18e", 0.2908, 0, 0.25], ["Au", "6b", 0, 0, 0], ["Se", "12c", 0, 0, 0.1344]], "relaxed_in": "r²SCAN+rVV10", "starting_structure": "a measured one from the Crystallography Open Database"}, "values": {"filled_shells": {"K 3p": {"electrons_per_atom": 6.0, "centre_eV": -13.36, "lower_mark_eV": -13.5, "upper_mark_eV": -13.3}, "Au 5d": {"electrons_per_atom": 9.7, "centre_eV": -3.02, "lower_mark_eV": -3.9, "upper_mark_eV": -1.8}, "Se 4p": {"electrons_per_atom": 5.1, "centre_eV": -1.09, "lower_mark_eV": -3.6, "upper_mark_eV": -0.1}}, "shares_within_0.3_eV_of_the_valence_band_top_percent": {"Se 4p": 79, "Au 5d": 15, "the rest": 5}, "shares_within_0.3_eV_of_the_conduction_band_bottom_percent": {"Se 4p": 18, "Au 5d": 10, "the rest": 73}, "shares_of_the_highest_filled_state_percent": {"Se 4p": 83, "Au 5d": 14, "the rest": 3}, "shares_of_the_lowest_empty_state_percent": {"Se 4p": 15, "Au 5d": 12, "the rest": 73}}, "ground_state": {"method": "r²SCAN+rVV10", "program": "our DFT code", "energy_above_hull_meV_per_atom": 0, "magnetic_order": "none"}, "notes_on_the_results": {"notes": ["The highest energy at which K 3p holds most of the states is −13.21 eV, and the next band begins 1.35 eV above that.", "The rest of the states lies in shells that aren't named, such as most elements' outer s, or in no orbital, as between the atoms. At the conduction-band bottom it is so large that the named shells are a poor description. Most metals' empty p shells aren't projected on, so their neighbours' counts and shares take in part of that weight."]}, "run_times": {"this_property": ["Our DFT code, r²SCAN+rVV10 single point with density of states (12 atoms, 4×4×4 k-mesh, 8×8×8 k-mesh for the density of states): 27 s on 16 vCPUs (AMD EPYC)."]}}